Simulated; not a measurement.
{"formula": "La2Cu3InGe4", "space_group": "P-4m2", "property": "orbital make-up of the electronic states", "method": {"name": "r²SCAN, with Löwdin's projections of the states", "program": "our DFT code", "known_error": "In our tests on 61 crystals, our DFT code and VASP agreed within 0.05 eV on a centre and 1 point on a share nine times in ten, but another choice of orbitals often changes a share by 10 to 60% of itself, and typically moves a centre by 0.1 eV, or by 0.3 for an early metal's d and 0.7 for a metal's p."}, "notes": ["Our DFT code projects the states on free atoms' orbitals, made orthogonal by Löwdin's method, and our own script averages over energy, so counts and shares are approximate.", "A shell's centre is the mean energy of the middle 80% of its filled states, over all its element's atoms, and its marks are the means around their 10% and 90% points. Its count includes its share of the bonds, so a formally empty shell has one too.", "Energies are from the Fermi level, and states are counted down to −12 eV, or −17 for La 5d, In 5s, In 5p, Ge 4s and Ge 4p. A shell may have gaps between its marks, so its centre is a mean and needn't be a level. Weight in a distant band can pull a mark far out, and the centre too.", "Densities of states are of both spins, and are converged to about 5%, except beside narrow peaks and in dips. Those at the Fermi level are averaged over about 0.1 eV, so beside a steep edge they take in its tail.", "The rest of the states lies in shells that aren't named, such as most elements' outer s, or in no orbital, as between the atoms. Most metals' empty p shells aren't projected on, so their neighbours' counts and shares take in part of that weight.", "The d shell of La is wide enough to take in part of the neighbours' states, so its weight in the filled states and at the Fermi level can be too high.", "The f shell of La is empty in the free atom, so its count is mixed in from other states, and its weight in the filled states and at the Fermi level depends much on the projection.", "These states are calculated without spin–orbit coupling, which would split In 5p."], "structure": {"cell": {"a": 4.295, "c": 10.528}, "sites": [["La", "2g", 0, 0.5, 0.2638], ["Cu", "1a", 0, 0, 0], ["Cu", "2g", 0, 0.5, 0.6189], ["In", "1b", 0.5, 0.5, 0], ["Ge", "1c", 0.5, 0.5, 0.5], ["Ge", "1d", 0, 0, 0.5], ["Ge", "2g", 0, 0.5, 0.8473]], "relaxed_in": "r²SCAN", "starting_structure": "a calculated one from the Alexandria database"}, "values": {"filled_shells": {"La 5d": {"electrons_per_atom": 2.2, "centre_eV": -3.03, "lower_mark_eV": -8.4, "upper_mark_eV": -0.7}, "La 4f": {"electrons_per_atom": 0.2, "centre_eV": -1.88, "lower_mark_eV": -5.3, "upper_mark_eV": -0.3}, "Cu 3d": {"electrons_per_atom": 9.7, "centre_eV": -3.59, "lower_mark_eV": -4.5, "upper_mark_eV": -2.5}, "In 5s": {"electrons_per_atom": 1.0, "centre_eV": -7.14, "lower_mark_eV": -10.6, "upper_mark_eV": -3.2}, "In 5p": {"electrons_per_atom": 2.0, "centre_eV": -4.66, "lower_mark_eV": -9.6, "upper_mark_eV": -1.6}, "Ge 4s": {"electrons_per_atom": 1.4, "centre_eV": -8.89, "lower_mark_eV": -10.9, "upper_mark_eV": -3.5}, "Ge 4p": {"electrons_per_atom": 3.0, "centre_eV": -3.28, "lower_mark_eV": -6.5, "upper_mark_eV": -0.9}}, "states_at_the_fermi_level_per_eV_per_atom": 0.16, "mean_states_per_eV_per_atom_in_ranges_from_the_fermi_level": {"−1.5 to 0 eV": 0.34, "−0.3 to 0 eV": 0.19, "0 to 0.3 eV": 0.21, "0 to 1.5 eV": 0.46}, "shares_at_the_fermi_level_percent": {"Ge 4p": 46, "La 5d": 22, "Cu 3d": 12, "La 4f": 7, "Ge 4s": 5, "In 5p": 2, "the rest": 5}, "states_at_the_fermi_level_per_eV_per_atom_of_its_element": {"La 5d": 0.18, "La 4f": 0.059, "Cu 3d": 0.064, "In 5s": 0.008, "In 5p": 0.027, "Ge 4s": 0.02, "Ge 4p": 0.18}}, "ground_state": {"method": "r²SCAN", "program": "our DFT code", "energy_above_hull_meV_per_atom": 41, "magnetic_order": "none"}, "notes_on_the_results": {"notes": ["Within 1.5 eV of the Fermi level the density of states, per eV and atom and averaged over about 0.1 eV, is highest (1.00) at the upper end of that range. Within 1.5 eV of the Fermi level it is lowest (0.11) at −0.05 eV."]}, "run_times": {"this_property": ["Our DFT code, r²SCAN single point with density of states (10 atoms, 256 k-points, 1,575-point k-mesh for the density of states): 36 s on 16 vCPUs (Intel Xeon)."]}}